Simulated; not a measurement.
{"formula": "VFe2Ni6", "space_group": "C2/m", "property": "magnetocrystalline anisotropy and orbital moments", "method": {"name": "r²SCAN with spin–orbit coupling, in the projected form, by second variation, summed by tetrahedra, without the spins' canting", "program": "dft", "known_error": "On 20 ferromagnetic metals in our tests, given their measured structures and orders, it had the measured easy direction for 16 and the anisotropy constant within a factor of two for 10, but another order can reverse its sign. r²SCAN has no unique form for spins that can tilt. On 60 random magnets with small cells, in the DFT code but with smearing, older PAW data and coarser k-meshes, the spin–orbit part in its multicollinear form, which we trust less, differed from the projected form's by a median of 21%, and had the other sign for 6."}, "notes": ["The anisotropy field is 2K/M, the magnetic hardness is √(K/μ₀M²), and the bound on the energy product is for a coercivity as large as that field.", "The anisotropy is for 0 K, and includes the dipolar energy. We haven't tested the orbital moments against measurements.", "The remaining notes are on the crystal's structure and ground state.", "r²SCAN puts the magnetic metals Cr, Fe and Co too low in energy beside many of their compounds, so one that has been made can seem unstable, most of all where that element is among its competing phases.", "r²SCAN can give a metal moments that are too large, or that the real one lacks, and can choose the wrong order."], "values": {"anisotropy_constant_MJ_per_m3": 0.087, "anisotropy_energy_meV_per_magnetic_atom": 0.006, "easy_axis": "b", "hard_axis": "[0.03 0 1]", "direction_is_clear_of_the_k_point_error": true, "anisotropy_field_T": 0.24, "magnetic_hardness_parameter": 0.36, "bound_on_the_energy_product_kJ_per_m3": 129, "spin_magnetisation_T": 0.93, "orbital_moments_μB": {"spins along b": {"V": -0.011, "Fe": 0.051, "Ni1": 0.042, "Ni2": 0.028, "Ni3": 0.05}, "spins along [1 0 0.32]": {"V": -0.014, "Fe": 0.052, "Ni1": 0.044, "Ni2": 0.03, "Ni3": 0.049}}}, "structure": {"cell": {"a": 7.969, "b": 3.524, "c": 7.507, "beta": 109.04}, "sites": [["V", "2a", 0, 0, 0], ["Fe", "4i", 0.3276, 0, 0.7704], ["Ni", "4i", 0.0009, 0, 0.6666], ["Ni", "4i", 0.3347, 0, 0.1118], ["Ni", "4i", 0.3356, 0, 0.4475]], "relaxed_in": "r²SCAN", "starting_structure": "a calculated one from the Alexandria database"}, "ground_state": {"method": "r²SCAN", "program": "dft", "energy_above_hull_meV_per_atom": 71, "magnetic_order": "ferrimagnetic"}, "notes_on_the_results": {"notes": ["In the calculated order, spins are parallel out to 2.48 Å, and opposed in all of the Ni2–V pairs at 2.50 Å and in all of the Ni1–V pairs at 2.51 Å. An element's sites are numbered as they come in the structure. The real crystal's pattern can be another.", "Spin–orbit coupling is added to the collinear state by second variation. In r²SCAN the spin moments within atomic spheres are V −1.23, Fe 2.95, Ni1 0.68, Ni2 0.53, Ni3 0.78 μB. The magnetic atoms are taken to be those of V, Fe, Ni1, Ni2 and Ni3.", "The easiest direction is b. Spins along [1 0 0.32] cost 0.0060 meV per magnetic atom more, and along [0.03 0 1], the hardest, 0.0408. The barrier between the first two is K = 0.087 MJ/m³, to within about 0.023 from the k-points and how they are summed.", "In meV per magnetic atom, the energy along [1 0 0.32] less that along b is made of +0.0039 from spin–orbit coupling in second variation with smearing, +0.0031 from removing the smearing and −0.0011 from the dipolar fields between the atoms (without a sample's shape). Half the change in each element's spin–orbit energy is V +0.0002, Fe −0.0014, Ni +0.0056. That splits what two elements cause together equally between them, and would add up to the first part if second order were exact. The shares leave out what removing the smearing adds, so they are at best a rough guide to which element causes the anisotropy.", "Orbital moments are means over a site's atoms, projected on orthogonalised (Löwdin) atomic orbitals, in second variation, and positive where parallel to the atom's spin.", "The dipolar part is summed over the spin density of the run without spin–orbit coupling. It leaves out each atom's field on itself, taking an atom to be all the points that lie nearest to it. With touching spheres as the atoms, it would be −0.0012 meV per magnetic atom, in place of −0.0011.", "In its projected form, r²SCAN sees the spin density only along the direction that is being tested, so a tilt of the spins away from that direction has no exchange field. Symmetry lets the spins cant when they lie along some of these directions. The projected form leaves out the energy of that canting, which can exceed the whole anisotropy, and reverse its sign.", "The finest k-mesh has 4,320 points. The directions' energies are summed on it by tetrahedra, which have no smearing but converge more slowly with the k-mesh. The density, the spin and orbital moments and the elements' shares have a Gaussian smearing of 0.1 eV. The PAW data and the cutoff, of 561 eV, are the defaults of the DFT code."]}, "run_times": {"this_property": ["r²SCAN single point (9 atoms, 540 k-points, spin-polarised): 39 s on 8 vCPUs (Intel Xeon).", "NumPy and SciPy, dipolar sum over the spin density: 4 s on 8 vCPUs (Intel Xeon).", "r²SCAN single point with force-theorem magnetic anisotropy, continued from the converged state (9 atoms, 540 k-points, 4,320-point k-mesh for the non-self-consistent bands, spin-polarised): 12 min on 8 vCPUs (Intel Xeon).", "Together these used 98 vCPU-minutes."]}}